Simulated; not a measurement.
{"formula": "Sr2BiSnS5", "space_group": "Cmc2_1", "property": "plasma frequency and Fermi velocity", "method": {"name": "r²SCAN+rVV10", "program": "The DFT code and BoltzTraP2 26.3.1", "known_error": "In our tests on 28 metals, its plasma frequencies missed the measured ones by 13% in the median and were mostly too high, most of all in the magnets Fe and FeSn, at 1.7 and 2.6 times the measured."}, "notes": ["BoltzTraP2 interpolated the bands from 220 irreducible k-points. The sums over the Fermi surface are at 300 K, without spin–orbit coupling. The plasma frequency is Drude's, unscreened. All electrons are taken to have one mean free path λ, which isn't calculated. Correlations that make electrons heavier are left out."], "caution": "Some of these results are doubtful; see the notes after them.", "values": {"plasma_frequency_eV": 2.25, "rms_fermi_velocity_1e5_m_per_s": 5.61, "resistivity_times_mean_free_path_1e-16_ohm_m2": 65.6, "lowest_plasma_frequency_eV": 0.25, "highest_plasma_frequency_eV": 3.82, "resistivity_times_mean_free_path_along_best_axis_1e-16_ohm_m2": 23.9, "resistivity_times_mean_free_path_along_worst_axis_1e-16_ohm_m2": null}, "structure": {"cell": {"a": 4.372, "b": 17.597, "c": 11.935}, "sites": [["Sr", "4a", 0, 0.1117, 0], ["Sr", "4a", 0, 0.1264, 0.3738], ["Bi", "4a", 0, 0.2184, 0.6599], ["Sn", "4a", 0, 0.4476, 0.229], ["S", "4a", 0, 0.0429, 0.6338], ["S", "4a", 0, 0.2833, 0.0105], ["S", "4a", 0, 0.3159, 0.3205], ["S", "4a", 0, 0.3648, 0.6825], ["S", "4a", 0, 0.4955, 0.9146]], "relaxed_in": "r²SCAN+rVV10", "starting_structure": "a calculated one from the Alexandria database"}, "ground_state": {"method": "r²SCAN+rVV10", "program": "dft", "energy_above_hull_meV_per_atom": 75, "magnetic_order": "none"}, "notes_on_the_results": {"notes": ["The plasma frequency is 3.82 eV along a, 0.75 along c and 0.25 along b, with a root mean square of 2.25. On their own k-mesh, these sums have 0.16 states per eV and atom at the Fermi level.", "The resistivity times λ is 23.9 × 10⁻¹⁶ Ω m² along a, 283 along c and 2900 along b, with a harmonic mean of 65.6. A product of over 999 isn't given as a value, since it is only rough, and the k-mesh's noise can make it far too low.", "Its free electrons move almost only along one direction. Such a metal often opens a gap by a Peierls distortion, which needs a larger cell or less symmetry than the relaxation allows."]}, "run_times": {"this_property": ["r²SCAN+rVV10 single point with band energies, 5 runs (18 atoms, 120 k-points): from 19 s (bands at 96 k-points) to 1.8 min (bands at 320 k-points) on 16 vCPUs, summing to 3.8 min.", "BoltzTraP2, band interpolation and Boltzmann transport, 3 runs (18 atoms, 4 bands): from 3 s (48 irreducible k-points) to 4 s (220 irreducible k-points) on 4 vCPUs (AMD EPYC), summing to 10 s.", "Together these used 62 vCPU-minutes."]}}